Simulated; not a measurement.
{"formula": "In3HfF7", "space_group": "Cm", "property": "phonon spectrum", "method": {"name": "harmonic phonons by finite displacements in r²SCAN+rVV10", "program": "Our DFT code for the forces and phonopy 4.13 for the interpolation, with our own scripts for the force constants and sums", "known_error": "In our tests of r²SCAN, 11 of 136 crystals with a measured structure had an imaginary mode, and in 7 crystals whose lowest mode was at 20i to 73i cm⁻¹, VASP's lay within 9 cm⁻¹ of it."}, "notes": ["The force constants are from frozen waves at 6 distinct wavevectors, on a superlattice that is at least 11 Å across.", "The LO–TO splitting is from Born charges and ε∞ found by perturbation theory in our DFT code with r²SCAN.", "The optical frequencies at Γ are without the shift of the longitudinal modes.", "The zone's boundary is listed only where a wave doubles the cell.", "The dispersion's lines are in the reciprocal axes of the conventional cell, and run from Γ up to the wave that doubles the primitive cell. A point with * is interpolated, which is least sure for the lowest branches, and can make a real mode imaginary. At ζ = 0 the longitudinal modes have their shift for that direction.", "A negative frequency is an imaginary one.", "Wavevectors q are in the reciprocal axes of the conventional cell.", "The values leave out spin–orbit coupling.", "The remaining notes are on the crystal's structure and ground state.", "The gap of a halide in r²SCAN+rVV10 is typically 25 to 35% too narrow, by our tests."], "caution": "Some of these results are doubtful; see the notes after them.", "values": {"has_imaginary_modes": true, "most_imaginary_frequency_cm-1": -57, "most_imaginary_at": "Γ", "highest_frequency_cm-1": 589, "optical_frequencies_at_gamma_cm-1": [-57, 34, 40, 52, 54, 61, 71, 75, 78, 82, 91, 111, 122, 124, 131, 133, 172, 182, 192, 203, 218, 228, 234, 255, 422, 424, 447, 483, 494, 586], "highest_longitudinal_frequency_at_gamma_cm-1": 587, "frequencies_at_zone_boundary_cm-1": {"q = (1, 0, 1/2)": [-28, 16, 29, 38, 41, 44, 52, 59, 63, 73, 77, 83, 98, 98, 112, 114, 119, 132, 146, 179, 188, 196, 209, 218, 231, 233, 274, 432, 437, 440, 495, 499, 584], "q = (0, 0, 1/2)": [-19, 20, 24, 31, 38, 48, 48, 58, 63, 65, 70, 73, 89, 95, 115, 117, 124, 125, 134, 180, 184, 186, 191, 227, 236, 246, 291, 418, 423, 482, 497, 511, 585], "q = (1, 0, 0)": [-12, -12, 26, 30, 40, 44, 47, 57, 60, 69, 71, 88, 89, 99, 116, 119, 124, 137, 141, 177, 184, 205, 211, 215, 220, 241, 266, 423, 440, 441, 495, 498, 586], "q = (1/2, 1/2, 1/2)": [-8, 18, 29, 31, 43, 46, 56, 62, 65, 69, 72, 76, 85, 102, 111, 121, 122, 131, 142, 172, 188, 199, 210, 215, 226, 238, 274, 421, 430, 453, 488, 512, 587], "q = (1/2, 1/2, 0)": [20, 25, 32, 38, 42, 54, 57, 59, 66, 71, 76, 81, 88, 101, 117, 120, 128, 135, 146, 179, 192, 195, 211, 218, 229, 239, 250, 423, 439, 452, 489, 513, 586]}, "dispersion_cm-1": {"(ζ, 0, 0)": {"ζ = 0": [-57, 0, 0, 0, 35, 40, 52, 61, 68, 71, 75, 78, 82, 92, 120, 122, 131, 133, 151, 172, 185, 203, 218, 222, 228, 241, 255, 424, 442, 452, 494, 517, 586], "ζ = 1/2*": [-30, 11, 31, 37, 42, 45, 53, 64, 65, 66, 74, 77, 84, 91, 122, 126, 131, 132, 141, 179, 185, 202, 213, 219, 227, 243, 254, 430, 439, 452, 499, 504, 584], "ζ = 1": [-12, -12, 26, 30, 40, 44, 47, 57, 60, 69, 71, 88, 89, 99, 116, 119, 124, 137, 141, 177, 184, 205, 211, 215, 220, 241, 266, 423, 440, 441, 495, 498, 586]}, "(0, ζ, 0)": {"ζ = 0": [-55, 0, 0, 0, 34, 42, 54, 60, 69, 75, 77, 82, 85, 91, 111, 124, 125, 133, 137, 182, 192, 203, 218, 218, 234, 245, 255, 422, 439, 447, 483, 525, 586], "ζ = 1/2*": [-33, 22, 27, 31, 43, 47, 54, 55, 63, 73, 78, 82, 93, 97, 113, 121, 128, 133, 138, 185, 189, 195, 214, 218, 232, 235, 257, 424, 431, 446, 487, 515, 589], "ζ = 1": [-12, -12, 26, 30, 40, 44, 47, 57, 60, 69, 71, 88, 89, 99, 116, 119, 124, 137, 141, 177, 184, 205, 211, 215, 220, 241, 266, 423, 440, 441, 495, 498, 586]}, "(0, 0, ζ)": {"ζ = 0": [-57, 0, 0, 0, 36, 40, 52, 55, 61, 71, 75, 78, 90, 99, 113, 122, 131, 132, 133, 172, 186, 203, 207, 223, 228, 234, 297, 424, 424, 482, 494, 509, 586], "ζ = 1/4*": [-44, 15, 17, 23, 38, 38, 50, 56, 63, 69, 72, 74, 89, 98, 115, 121, 125, 128, 134, 175, 184, 192, 199, 227, 234, 239, 295, 421, 423, 482, 496, 510, 586], "ζ = 1/2": [-19, 20, 24, 31, 38, 48, 48, 58, 63, 65, 70, 73, 89, 95, 115, 117, 124, 125, 134, 180, 184, 186, 191, 227, 236, 246, 291, 418, 423, 482, 497, 511, 585]}}, "density_of_states": {"bin_width_cm-1": 40, "percent_of_modes": [10, 21, 12, 11, 8, 12, 4, 0, 0, 0, 6, 3, 6, 0, 3], "percent_imaginary": 3.1}, "mean_frequency_cm-1": null, "zero_point_energy_meV_per_atom": null, "vibrational_entropy_J_per_K_mol_atoms": null, "isochoric_heat_capacity_J_per_K_mol_atoms": null}, "structure": {"cell": {"a": 8.211, "b": 8.027, "c": 6.977, "beta": 115.27}, "sites": [["In", "2a", 0, 0, 0], ["In", "4b", 0.0123, 0.2337, 0.542], ["Hf", "2a", 0.5327, 0, 0.0982], ["F", "2a", 0.0097, 0, 0.3316], ["F", "2a", 0.397, 0, 0.2818], ["F", "2a", 0.6874, 0, 0.9435], ["F", "4b", 0.1852, 0.3203, 0.301], ["F", "4b", 0.3748, 0.1794, 0.9224]], "relaxed_in": "r²SCAN+rVV10", "starting_structure": "a calculated one from the Alexandria database"}, "ground_state": {"method": "r²SCAN+rVV10", "program": "our DFT code", "energy_above_hull_meV_per_atom": 85, "magnetic_order": "none"}, "notes_on_the_results": {"notes": ["There are imaginary modes at 5 of the 6 wavevectors that were calculated. The lowest calculated mode is 57i cm⁻¹ at Γ. It has 96% of its kinetic energy on F. F moves furthest. So the crystal would distort at 0 K, unless zero-point motion prevents it. Heat can make such a structure stable, which harmonic phonons can't show.", "The sums over the modes don't count as values, since they need every mode to be real. With every imaginary mode, which is 3.1% of all, taken as a real one of the same size, the sums over the zone give a mean frequency of 183 cm⁻¹, a zero-point energy of 34.0 meV per atom, and at 298 K an entropy of 39.5 and a heat capacity of 22.6 J/(K·mol of atoms). The lowest gap in the spectrum runs from 151 to 171 cm⁻¹.", "The remaining notes are on the crystal's structure and ground state.", "The crystal's relaxation moved far from the starting structure."]}, "run_times": {"this_property": ["Our DFT code, r²SCAN+rVV10 single point (11 atoms, 128 k-points): 25 s on 4 vCPUs (AMD EPYC).", "Our DFT code, r²SCAN+rVV10 single point, 161 runs: from 8 s (11 atoms, 128 k-points) to 24 s (22 atoms, 64 k-points) on 16 vCPUs, summing to 45 min.", "Our DFT code, r²SCAN DFPT permittivity and Born charges with their ground state (11 atoms, 100 k-points, further k-points of its own for the field's response): 24 s on 16 vCPUs (AMD EPYC).", "phonopy, phonon spectrum and thermal properties from given force constants (11 atoms): 5 s on 4 vCPUs (AMD EPYC).", "phonopy, phonon density of states from given force constants (11 atoms): 3 s on 4 vCPUs (AMD EPYC).", "phonopy, phonon dispersion from given force constants (11 atoms): 2 s on 4 vCPUs (AMD EPYC).", "Together these used 12 vCPU-hours."]}}